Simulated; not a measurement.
{"formula": "Sn(SO3)2", "space_group": "P2_1/c", "property": "point defect", "of": {"defect": "O vacancy", "site": ["O", "4e", 0.2746, 0.1619, 0.2107]}, "method": {"name": "r²SCAN supercell at one k-point, searched from several starting structures in PBEsol, corrected for its size, and set against HSE06's band edges", "program": "VASP 6.6.1, with our DFT code for the band edges and the permittivity, and pydefect 0.10.1 for the correction", "known_error": "Seven anion vacancies' levels were 0.6 eV from measured ones on average; formation energies were 0.5 eV off for Schottky and Frenkel pairs, nearly all in halides, and a like calculation of neutral oxygen vacancies was 0.8 eV off."}, "notes": ["Charges from +2 to −2 were calculated, in a supercell of 72 atoms whose images lie 10.0 Å apart. There, at one mean-value k-point, away from Γ, VASP relaxed twelve defect structures with PBEsol, and then, with r²SCAN, the best at each charge that the defect held. A relaxation stops, often at its first step in the second functional, once it is predicted to gain under 4 meV more in the first or 8 meV in the second, and that gain is counted. One that runs out of steps may have up to 50 meV left. The size correction (after Kumagai and Oba) uses a static permittivity of 5.1 to 9.1 by axis. Of three sites it is on the one that is lowest at a charge of +2, by 0.04 and 0.29 eV in PBEsol. Its other charges were started only there, and on another site its levels may differ.", "The remaining notes are on the crystal's structure and ground state.", "The gap in r²SCAN is typically 20 to 30% too narrow, by our tests."], "caution": "Some of these results are doubtful; see the notes after them.", "values": {"host_band_gap_eV": 4.38, "stable_charges": [2, 1, 0, -1, -2], "transition_levels": [{"charges": "+2/+1", "above_valence_band_eV": 0.94, "below_conduction_band_eV": 3.44}, {"charges": "+1/0", "above_valence_band_eV": 1.79, "below_conduction_band_eV": 2.59}, {"charges": "0/-1", "above_valence_band_eV": 3.11, "below_conduction_band_eV": 1.26}, {"charges": "-1/-2", "above_valence_band_eV": 3.6, "below_conduction_band_eV": 0.78}], "formation_energy_with_fermi_level_at_valence_band_top_eV": {"+2": -1.15, "+1": -0.21, "0": 1.58, "-1": 4.69, "-2": 8.29}, "formation_energy_with_fermi_level_in_mid_gap_eV": 1.58, "growth_for_these_energies": {"favours_the_defect": "most", "chemical_potentials_from_elements_at_0_K_eV": {"O": -1.72}, "in_equilibrium_with": ["the phases into which the crystal would decompose, in its place", "elemental S", "solid SnO₂ from the Materials Project", "solid Sn(SO₄)₂ from the Materials Project"]}, "unpaired_electrons": {"+2": 0, "+1": 1, "0": 0, "-1": 1, "-2": 0}, "capture_of_a_carrier": {"charge_before": 1, "captures": "electron", "zero_phonon_line_eV": 2.59, "relaxation_energy_eV": 1.32, "mean_phonon_energy_meV": 62, "huang_rhys_factor": null, "classical_barrier_to_nonradiative_capture_eV": 0.3, "emission_peak_if_radiative_eV": 1.26, "emission_width_at_300_K_eV": 0.74}}, "structure": {"cell": {"a": 4.734, "b": 8.421, "c": 7.083, "beta": 114}, "sites": [["Sn", "2a", 0, 0, 0], ["S", "4e", 0.3432, 0.1589, 0.7092], ["O", "4e", 0.0859, 0.0769, 0.7522], ["O", "4e", 0.2746, 0.1619, 0.2107], ["O", "4e", 0.3693, 0.6511, 0.581]], "relaxed_in": "r²SCAN", "starting_structure": "a guess, made by putting other elements into another crystal's structure, and relaxing or resizing it with learned potentials"}, "ground_state": {"method": "r²SCAN", "program": "our DFT code", "energy_above_hull_meV_per_atom": 53, "magnetic_order": "none"}, "notes_on_the_results": {"notes": ["Aligned by the mean electrostatic potential, HSE06's valence-band top lies 0.66 eV below r²SCAN's, and its conduction-band bottom 0.24 eV above r²SCAN's, whose gap is 3.48 eV with the supercell's settings. These values leave out spin–orbit coupling, which hardly changes the ground state's gap. Unless it is said below, a deep level stays put while those edges move, so its depth changes by that edge's shift.", "At a charge of +2, its nearest S (at first 1.54 Å away) moves about 0.9 Å outwards. At a charge of +1, with one unpaired electron and 72% of the atoms' spin on one S and one O, its nearest S (at first 1.54 Å away) moves about 0.1 Å inwards. At a charge of 0, its nearest S (at first 1.54 Å away) moves about 0.15 Å inwards. At a charge of −1, with one unpaired electron and 57% of the atoms' spin on one S and one Sn, its nearest S (at first 1.54 Å away) moves about 0.25 Å outwards. At a charge of −2, its nearest S (at first 1.54 Å away) moves about 0.4 Å outwards.", "These energies put the crystal 53 meV per atom above its competing phases of other formulas, so it is taken as level with them, which narrows the chemical potentials' range or fixes them.", "At a charge of +1 the defect can capture an electron from the conduction-band bottom, which frees 2.59 eV. The atoms then move, by 7.2 amu^½ Å in mass-weighted distance, and give 1.32 eV to phonons, so the emission peaks at 1.26 eV. Of that relaxation, 0.35 eV is the correction for the cell's size, mostly for the ions' polarisation beyond it. The motion and its forces are only those within the cell. By the forces that set off that motion, the phonons' mean energy is 62 meV, and so the Huang–Rhys factor is 21. That makes the band 0.68 eV wide at half its height in the cold, and 0.74 eV at 300 K. The two states' parabolas cross 0.30 eV up, which is the classical barrier to capture without light. Any error in HSE06's gap passes into these energies. Stiff modes rule the phonons' mean energy, and far softer ones the atoms' motion, so that Huang–Rhys factor can't be trusted. The electron is taken from its band's edge, though by this method it first traps itself in this crystal, by 0.78 eV, which would lower the zero-phonon line by as much. In our tests in GaN, this method's emission peaks were 0.15 to 0.9 eV too low.", "O₂ is taken as no richer than at 1000 K and 1 bar, and all else is at 0 K. With the Fermi level less than 0.58 eV above the valence-band top, or less than 0.23 eV below the conduction-band bottom, its energy is below zero, so it would form until it had pushed the Fermi level back. No growth is in equilibrium with so unstable a crystal. Its own atoms' chemical potentials are on average 0.05 eV higher than those that are used, and one element's may be many times that, which would shift the formation energies, but not the levels.", "By this method, the last hole at a charge of +2 is bound hardly more deeply, if at all, than one that traps itself in the perfect crystal, which gains 1.05 eV with its self-interaction avoided. So it may belong or pass to the host, and that charge may not be stable. By this method, the last electron at a charge of −2 is bound hardly more deeply, if at all, than one that traps itself in the perfect crystal, which gains 0.78 eV with its self-interaction avoided. So it may belong or pass to the host, and that charge may not be stable. HSE06 often makes so wide a gap too narrow, by a few tenths of an eV or, in the widest, by over 2 eV, so levels may lie further from one edge or both than is given, and one just inside the true gap may be missed. The edges' error also passes into the formation energies of charged states, and of those with a shallow or localised carrier."]}, "run_times": {"this_property": ["Our DFT code, r²SCAN single point (18 atoms, 40 k-points): 17 s on 4 vCPUs (Intel Xeon).", "Our DFT code, HSE06 single point with band energies (18 atoms, 24 k-points, bands at 2 k-points): 40 s on 16 vCPUs (AMD EPYC).", "Our DFT code, r²SCAN single point with band energies (18 atoms, 72 k-points, bands at 4 k-points): 32 s on 4 vCPUs (Intel Xeon).", "Our DFT code, r²SCAN DFPT Γ-point phonons, permittivity and Born charges with their ground state (18 atoms, 40 k-points, further k-points of its own for the field's response): 29 s on 16 vCPUs (AMD EPYC).", "pydefect, finite-size charge corrections, 15 runs: 1 to 4 s each on 4 vCPUs (AMD EPYC), summing to 38 s.", "Its runs, timed or not, include those on the perfect crystal, and any on an element, but not those behind its hull of competing phases."]}}